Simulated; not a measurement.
{"material": "amorphous Sb₁₉Ge₁₂Te₃₈Se₃₁", "nominal_atomic_percent": {"Ge": 12.0, "Sb": 19.0, "Se": 31.0, "Te": 38.0}, "how_its_cells_were_made": "A learned potential (a NEP) cooled 6 melts of about 100 atoms (starting temperature 1200 K) at 0.7 K/ps, under 0.3 GPa, and another, PET-MAD, annealed them. VASP, in r²SCAN+rVV10 without spin, then relaxed each glass's atoms and volume at 0 K. The melts were cooled under a load, which was chosen to bring six trial glasses near their measured densities. So fast a quench leaves more disorder than a real glass has, and the composition may really crystallise or unmix.", "cells": 6, "density": {"method": "The volume that VASP's r²SCAN+rVV10 gave after the learned potential's quench.", "known_error": "It was about 4% under the measured density in 32 chalcogenide glasses and films.", "g_per_cm3": 5.23}, "thermal_conductivity": {"method": "Calculated by the harmonic theory of Allen and Feldman, in r²SCAN+rVV10 without spin, by our plane-wave PAW DFT code. That relaxed each cell's atoms again at its volume, to 0.003 eV/Å, and found its force constants by perturbation theory, at 300 eV and Γ. They were interpolated to 4×4×4 wavevectors, with the long-ranged forces of the Born charges. Those forces are left out in cells 5 and 6, where the filled and empty levels at that k-point, which may be a defect's, lie within 0.5 eV, and the levels there are smeared by 0.05 eV. A mode's diffusivity sums its couplings to the others by the heat flux, and we gave that sum's delta function a Gaussian's standard deviation of 0.29 to 0.32 meV, which is four spacings of the lower half of the modes. The modes have Bose–Einstein statistics, and the structure is frozen at every temperature. Anharmonicity, the long free paths of sound waves, any electrons' heat and a film's interfaces are left out.", "known_error": "It usually reads low, and it failed its check on changes. For about 35 chalcogenide glasses and films at room temperature, it gave a median of about 0.75 of the measured value, and 0.6 to 1.15 for eight in ten. Most bulk selenides read about 0.7, as did Ge₂Sb₂Te₅, the best-measured film, while one laboratory's films and two Te-rich glasses mostly read high. It followed the changes among bulk Ge–Ga–Se glasses, but among like tellurides it did worse than assuming none. Other temperatures are unchecked, and many such glasses soften or crystallise below 600 K.", "numerical_tests": "In tests on about ten chalcogenide cells, another k-point moved the value at 300 K by up to 4%, and the recommended 500 eV by about 1% at most. Leaving out the Born charges' forces lowered it by 2 to 6%. VASP's force constants, with our own sum, gave 7% more in one cell. Twice the atoms moved GeSe₂'s by −1 ± 3%.", "cautions": ["Some of these results are doubtful; see the notes after them."], "at_300_k_w_per_m_k": 0.139, "its_standard_error_over_the_cells": 0.003, "by_cell_at_300_k_w_per_m_k": {"1": 0.146, "2": 0.135, "3": 0.149, "4": 0.135, "5": 0.136, "6": 0.134}, "thermal_diffusivity_at_300_k_mm2_per_s": 0.116, "by_temperature_w_per_m_k": {"100 K": 0.13, "150 K": 0.135, "200 K": 0.137, "250 K": 0.138, "300 K": 0.139, "400 K": 0.14, "500 K": 0.14, "600 K": 0.14}, "notes_on_the_results": {"cautions": ["In cells 1, 3 and 6, some interpolated modes away from Γ are imaginary, and are left out."]}}, "minimum_thermal_conductivity": {"method": "Cahill and Pohl's formula, for comparison, with the speeds of sound from Voigt's averages of VASP's r²SCAN+rVV10 elastic constants. For those a learned potential proposed how the ions follow a strain.", "known_error": "It reads high. For about 35 chalcogenides, the value at 300 K was a median 1.3 times the measured one, and 1.1 to 2.1 for eight in ten. Such cells' Young's moduli average about 14% under the measured ones, so the speeds are probably a little low.", "longitudinal_and_transverse_speeds_km_per_s": [2.13, 1.15], "at_300_k_w_per_m_k": 0.24, "at_high_temperature_w_per_m_k": 0.24}, "thermodynamics": {"method": "Our harmonic sums over the same r²SCAN+rVV10 modes of our DFT code, at constant volume.", "known_error": "They weren't checked against measurements. They leave out anharmonicity, expansion, the glass transition and the configurational entropy.", "heat_capacity_j_per_g_k": {"100 K": 0.185, "150 K": 0.21, "200 K": 0.221, "250 K": 0.226, "300 K": 0.23, "400 K": 0.233, "500 K": 0.235, "600 K": 0.236}, "vibrational_entropy_at_300_k_j_per_k_and_mole_of_atoms": 46.4, "zero_point_energy_mev_per_atom": 21.3}, "vibrations": {"method": "Our sums over the same harmonic r²SCAN+rVV10 modes and Allen–Feldman diffusivities of our DFT code, with the cells pooled. A participation ratio is 1 where all atoms share a mode's energy equally.", "known_error": "They weren't checked against measurements. In four cells of various glasses, VASP's wavenumbers agreed within about 5 cm⁻¹ (root mean square). So small a cell describes the lowest band poorly, and overstates a localised mode's participation ratio.", "columns": ["per cent of the modes", "their mean diffusivity in mm²/s", "per cent of the conductivity at 300 K", "their mean participation ratio at Γ", "per cent of the infrared intensity at Γ, by the Born charges of cells 1, 2, 3 and 4"], "by_wavenumber_per_cm": {"0 to 20": [3.4, 0.468, 14.3, 0.41, 1.2], "20 to 40": [11.4, 0.267, 27.1, 0.46, 3.9], "40 to 60": [13.9, 0.186, 23.1, 0.47, 6.5], "60 to 80": [14.0, 0.133, 16.4, 0.44, 8.2], "80 to 100": [11.0, 0.087, 8.5, 0.36, 8.8], "100 to 120": [6.4, 0.055, 3.1, 0.22, 7.7], "120 to 140": [5.2, 0.041, 1.9, 0.15, 9.3], "140 to 160": [7.1, 0.035, 2.2, 0.16, 9.5], "160 to 180": [7.3, 0.027, 1.7, 0.14, 9.3], "180 to 200": [4.8, 0.019, 0.8, 0.09, 9.0], "200 to 220": [4.8, 0.012, 0.5, 0.07, 7.0], "220 to 240": [2.8, 0.006, 0.1, 0.05, 4.9], "240 to 260": [2.3, 0.009, 0.2, 0.06, 3.7], "260 to 280": [2.8, 0.007, 0.1, 0.05, 6.5], "280 to 300": [2.3, 0.006, 0.1, 0.04, 3.8], "300 to 320": [0.4, 0.002, 0.0, 0.04, 0.8]}}, "dielectric_response": {"method": "Perturbation theory in r²SCAN+rVV10 by our DFT code, on one shifted k-point, with the ions' part from the harmonic modes at Γ. One soft mode can dominate that part in a cell, so these are medians over cells 1, 2, 3 and 4.", "known_error": "These weren't checked against measurements, and defect levels in a quenched cell's gap can inflate them. In 99 chalcogenide cells the electronic constant was a median 6% above that of a method in VASP, and the static one 9%. In cells 1, 2, 3 and 4, the program warned that the k-points may be too few for this response.", "electronic_dielectric_constant": 12.8, "static_dielectric_constant": 33.0, "mean_born_charges_e": {"Ge": 2.45, "Sb": 3.25, "Se": -1.89, "Te": -0.86}}, "run_times": ["r²SCAN+rVV10 relaxation, perturbation theory with a field and Allen–Feldman sums in our DFT code, 4 runs (97 to 103 atoms): 807 to 3,803 s each on 16 vCPUs (AMD EPYC).", "r²SCAN+rVV10 relaxation, perturbation theory and Allen–Feldman sums in our DFT code, 2 runs (97 to 103 atoms): 746 to 3,435 s each on 16 vCPUs (AMD EPYC)."]}